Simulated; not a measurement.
{"formula": "ScPSe2S2", "space_group": "P-1", "property": "band gap", "method": {"name": "HSE06, without phonons or spin–orbit coupling, but for the values that name the coupling", "program": "dft", "known_error": "In our tests on 150 semiconductors to which it gave 1 to 4 eV, HSE06 missed the measured gap by 0.3 eV on average, and was up to about 1 eV too narrow in ionic ones."}, "notes": ["HSE06's band edges were sought on its k-mesh, at points where the ground state's bands lie at or near their edges, and where its own levels pointed to a narrower gap. So a place that symmetry doesn't fix is usually taken from those bands, and is only rough.", "Coordinates of k are in the reciprocal axes of the conventional cell."], "values": {"band_gap_eV": 1.97, "gap_type": "indirect", "valence_top_at": "near k = (−0.48, 0.04, 0.13)", "conduction_bottom_at": "near k = (0.08, 0.03, 0.3)", "least_direct_gap_eV": 2.05, "least_direct_gap_at": "near k = (0.11, 0.05, 0.31)", "band_gap_with_spin_orbit_eV": 1.96}, "structure": {"cell": {"a": 6.315, "b": 6.534, "c": 6.83, "alpha": 87.11, "beta": 87.93, "gamma": 82.98}, "sites": [["Sc", "2i", 0.199, 0.203, 0.0612], ["P", "2i", 0.3037, 0.7568, 0.8074], ["Se", "2i", 0.3979, 0.7787, 0.1143], ["Se", "2i", 0.412, 0.2663, 0.3808], ["S", "2i", 0.0861, 0.0143, 0.7511], ["S", "2i", 0.1104, 0.5284, 0.7819]], "relaxed_in": "r²SCAN+rVV10", "starting_structure": "a calculated one from the Open Quantum Materials Database"}, "ground_state": {"method": "r²SCAN+rVV10", "program": "dft", "energy_above_hull_meV_per_atom": 6, "band_gap_eV": 1.36, "magnetic_order": "none"}, "notes_on_the_results": {"notes": ["The gap with spin–orbit coupling is HSE06's, less the 0.01 eV that the coupling takes from the gap in r²SCAN on this structure."]}, "run_times": {"this_property": ["HSE06 single point with band energies (12 atoms, 60 k-points, bands at 9 k-points): 18 s on 16 vCPUs (AMD EPYC).", "r²SCAN single point (12 atoms, 36 k-points): 9 s on 4 vCPUs (AMD EPYC).", "r²SCAN single point (12 atoms, 144 k-points): 10 s on 16 vCPUs (AMD EPYC).", "r²SCAN single point with band energies, 3 runs (12 atoms, 36 k-points): from 6 s (bands at 61 k-points) to 14 s (bands at 148 k-points) on 16 vCPUs (AMD EPYC), summing to 26 s.", "r²SCAN single point with band energies (12 atoms, 36 k-points, bands at 15 k-points): 11 s on 4 vCPUs (AMD EPYC).", "r²SCAN+SOC single point with band energies (12 atoms, 36 k-points, with a search for the band edges over many further k-points): 14 s on 16 vCPUs (AMD EPYC).", "Together these used 19 vCPU-minutes.", "Of these, the runs added for a study of the band edges with spin–orbit coupling (methods run: r²SCAN, r²SCAN+SOC) used 15 vCPU-minutes.", "A calculation may also rest on runs that weren't added for it."]}}